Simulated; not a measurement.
{"title": "On β-Si₃N₄(0001) with 6.0 F and 6.0 NH per nm², one Si atom takes 1 I in exchange for the surface's halide", "sort": "ligand exchange", "process": "A model of a step in thermal atomic layer etching. Materials and reagents are varied systematically, so this pair needn't be a known or workable etch.", "surface": "β-Si₃N₄(0001) with 6.0 F and 6.0 NH per nm². The reacting atom is one of the top Si atoms, chosen for its bonds to F. It starts with 3 N and 1 F as neighbours, of which 1 F is terminal.", "notation": "Each energy is that of its equation's right side less the left, so it's negative where energy is released. What isn't in square brackets is a gas.", "series": [{"series": "On fluorides and fluorinated surfaces, a metal atom takes 1 I in exchange for the surface's halide", "what_changes": "the surface", "here": "β-Si₃N₄(0001) with 6.0 F and 6.0 NH per nm²"}, {"series": "On β-Si₃N₄(0001) with 6.0 F and 6.0 NH per nm², one Si atom takes 1 of an anionic ligand in exchange for the surface's halide", "what_changes": "the ligand", "here": "I"}], "method": {"slab": "The slab was cut from the bulk crystal, with five atomic planes. Its lowest layers are held at the bulk's places, and their cut bonds are capped with H. Its top was annealed with the learned potential PET-MAD-S 1.6, and r²SCAN+rVV10 then chose among several forms. For this record DFT relaxed all but the 60 held atoms of the slab's 141 (Si₄₅N₆₀H₂₇F₉), in a periodic cell of 13.16 by 13.16 Å at 120° (1.50 nm²) that is 27.5 Å high.", "dft": "Plane-wave PAW DFT in our DFT code, with a cutoff of 570 eV (around which the plane waves fade out), the Γ point alone, Gaussian smearing of 0.02 eV and a dipole correction. Each gas is one molecule in a box, at the same cutoff. Structures were converged on r²SCAN+rVV10's own forces, to 0.03 eV/Å unless a doubt says otherwise, by our optimiser, in which a learned potential only chooses the next point. Each energy is then a single point with a search for lower electronic states, magnetic ones included. The values in HSE06-D3(BJ), rev-vdW-DF2, RPBE and ωB97M-V are such single points on r²SCAN+rVV10's structures, and not those methods' own minima or saddles. RPBE has no dispersion term, so can put a state that dispersion binds, as it does a large adsorbed molecule, far too high.", "search": "Each changed surface was searched with the potential PET-MAD-S 1.6, learned from r²SCAN without spin, with D3(BJ) added, in 144 relaxations from random starts, short hot dynamics, ligands placed anew and hops of anions. Only forms in which every ligand is whole and bonded to the reacting atom, and no other metal atom has moved by over 1.6 Å, were counted. Molecules' shapes and spins were searched with the learned potential OrbMol-v2. DFT relaxed the lowest one or few of each, and its own lowest is given. A lower form may exist."}, "known_errors": ["This sort missed our check against the temperatures at which chlorosilanes and TiCl₄ begin to etch fluoride powders, which tests only an order. Over 17 cases, the energy of an atom's whole removal from one flat face in r²SCAN+rVV10 put 28 of 38 like pairs (74%) in the measured order, where the mark was 75% and chance gives 50%. Those cases rest on seven slabs, and no other ligand or sort of surface was tested.", "A search with twice the effort and another seed led DFT to a form of one of the changed surfaces over 0.1 eV lower in 11 of 46 repeated cases (by up to 1.33 eV). Those repeats were made without any deeper search. On halides, slabs with 1.5 to 2.1 times the atoms changed 12 cases' energies by 0.076 eV on average (2.1% of their mean size), and by at most 0.22. VASP, on the same structures and where it found the same total moments, changed 26 cases' energies by 0.035 eV on average (1.3% of their mean size), and by at most 0.18. A finer k-mesh changed 24 cases' energies by 0.007 eV on average (0.2% of their mean size), and by at most 0.08.", "With two or more ligands on the atom, one search alone can miss a far lower form. ", "Molecules and crystals passed our check of the changes between like cases, against measured or tabulated enthalpies, which include the vibrations that these energies lack. r²SCAN+rVV10's mean errors, with their shares of the enthalpies' mean size, were 0.17 eV (5%) for 19 sublimations of halides, 0.10 eV (9%) for 13 gaseous dimers and adducts, 0.31 eV (33%) for 9 gas reactions that each exchange two to four F for Cl (half of it from InF₃ alone) and 0.33 eV (35%) for 4 reactions that form gaseous acetylacetonates. In the first two groups its values mostly lie above the enthalpies. On r²SCAN+rVV10's structures the four shares were 4, 8, 50 and 52% in HSE06-D3(BJ); 11, 10, 39 and 46% in rev-vdW-DF2; 43, 42, 41 and 53% in RPBE; 4, 5, 35 and 24% in ωB97M-V.", "Energies are electronic ones, extrapolated to no smearing, with no zero-point, thermal or entropy terms and no spin–orbit coupling. They hold for this slab and coverage, and the slab's size wasn't varied for this case.", "These are differences between minima. No barrier was calculated, nor any decomposition of the ligands, and each gas is the one written molecule, though some would condense or form larger ones."], "values": [{"quantity": "energy to take up the last ligand from its acid", "definition": "[the starting surface] + HI → [the surface with 1 I on its Si atom and 1 F fewer] + HF", "eV": {"r²SCAN+rVV10": 0.89, "HSE06-D3(BJ)": 0.58, "rev-vdW-DF2": 0.8, "RPBE": 0.98, "ωB97M-V": 0.84}, "agreement": "The 4 methods with dispersion agree on the sign, and span 0.31 eV, or 35% of r²SCAN+rVV10's value. RPBE, without dispersion, has the same sign as r²SCAN+rVV10."}, {"quantity": "energy to take up the last ligand from another reagent", "definition": "[the starting surface] + SiI₄ → [the surface with 1 I on its Si atom and 1 F fewer] + SiFI₃", "eV": {"r²SCAN+rVV10": 0.32, "HSE06-D3(BJ)": 0.21, "rev-vdW-DF2": 0.3, "RPBE": 0.5, "ωB97M-V": 0.26}, "agreement": "The 4 methods with dispersion agree on the sign, and span 0.11 eV, or 34% of r²SCAN+rVV10's value. RPBE, without dispersion, has the same sign as r²SCAN+rVV10."}], "states": {"about": "All of these are r²SCAN+rVV10's, unless a key names another method. An atom's number is its place in the cell, and a bonded neighbour is any atom within about 1.3 times the sum of the covalent radii. A slab's gap and edges are those of the whole thin slab at its k-points, surface states and underside included, so they aren't the material's own. The dipole is the whole cell's, and is positive where its positive end is on top. Numbers differ from state to state. Positions are those of the reacting atom, its ligands and their bonded neighbours, or of the atoms around a vacancy, with the vacuum along +z.", "each": [{"state": "the starting surface", "formula": "Si₄₅N₆₀H₂₇F₉", "bonded_neighbours_Å": {"Si85": "F133 1.59, N99 1.69, N94 1.71, N79 1.72"}, "bonds_that_tie_it_to_the_surface_Å": {"Si85": [1.69, 1.71, 1.72]}, "bader_charges_e": {"Si85": 3.27}, "gap_eV": {"r²SCAN+rVV10": 4.66, "HSE06-D3(BJ)": 5.05}, "band_edges_from_the_vacuum_eV": {"r²SCAN+rVV10": {"highest_filled": -6.26, "lowest_empty": -1.6}, "HSE06-D3(BJ)": {"highest_filled": -6.92, "lowest_empty": -1.87}}, "dipole_e_Å": -0.94, "positions_Å": "N79 2.00 1.40 11.54; Si85 1.55 2.22 12.98; N94 2.19 3.80 13.13; N99 -0.14 2.35 12.94; F133 2.05 1.40 14.25"}, {"state": "the surface with 1 I on its Si atom and 1 F fewer", "formula": "Si₄₅N₆₀H₂₇IF₈", "bonded_neighbours_Å": {"Si85": "N99 1.69, N94 1.72, N79 1.73, I141 2.49"}, "bonds_that_tie_it_to_the_surface_Å": {"Si85": [1.69, 1.72, 1.73]}, "ligands'_bonds_to_metal_atoms_Å": ["I: I141–Si85 2.49"], "rise_from_its_starting_place_Å": 0.04, "bader_charges_e": {"Si85": 3.02, "I141": -0.61}, "gap_eV": {"r²SCAN+rVV10": 4.64, "HSE06-D3(BJ)": 5.04}, "band_edges_from_the_vacuum_eV": {"r²SCAN+rVV10": {"highest_filled": -6.31, "lowest_empty": -1.68}, "HSE06-D3(BJ)": {"highest_filled": -6.96, "lowest_empty": -1.92}}, "dipole_e_Å": -0.98, "positions_Å": "N79 1.98 1.39 11.57; Si85 1.53 2.23 13.02; N94 2.19 3.81 13.10; N99 -0.16 2.38 12.94; I141 2.07 1.29 15.26"}, {"state": "HI", "formula": "HI", "bonded_neighbours_Å": {"H1": "I2 1.61"}, "bader_charges_e": {"H1": -0.06, "I2": 0.06}}, {"state": "HF", "formula": "HF", "bonded_neighbours_Å": {"H1": "F2 0.92"}, "bader_charges_e": {"H1": 0.72, "F2": -0.72}}, {"state": "SiI₄", "formula": "SiI₄", "bonded_neighbours_Å": {"Si1": "I5 2.44, I3 2.44, I2 2.44, I4 2.44"}, "bader_charges_e": {"Si1": 2.04, "I5": -0.51}}, {"state": "SiFI₃", "formula": "SiI₃F", "bonded_neighbours_Å": {"Si1": "F2 1.58, I5 2.42, I3 2.42, I4 2.42"}, "bader_charges_e": {"Si1": 2.5, "F2": -0.87, "I5": -0.54}}]}, "notes_on_the_results": {"doubts": ["The crystal's own narrow channels run straight through the slab, to its held back. Its lowest empty level lies at its back."]}, "run_times": ["r²SCAN+rVV10 relaxation in our DFT code, with the learned potential PET-MAD choosing the steps, 2 runs (141 atoms): 78 to 136 s each on 16 vCPUs (AMD EPYC, Intel Xeon).", "r²SCAN+rVV10 single point in our DFT code, with a search for lower electronic states, 2 runs (141 atoms): 74 to 77 s each on 16 vCPUs (AMD EPYC).", "search for low forms with the learned potential PET-MAD and D3(BJ) (141 atoms): 2,377 s on 32 vCPUs (Intel Xeon).", "rev-vdW-DF2 single point in our DFT code, with a search for lower electronic states, 2 runs (141 atoms): 42 to 61 s each on 16 vCPUs (AMD EPYC, Intel Xeon).", "RPBE single point in our DFT code, with a search for lower electronic states, 2 runs (141 atoms): 34 to 35 s each on 16 vCPUs (AMD EPYC).", "HSE06-D3(BJ) single point in our DFT code, with a search for lower electronic states (141 atoms): 18 s on one H200.", "ωB97M-V single point in our DFT code, with a search for lower electronic states (141 atoms): 32 s on one H200.", "search for low forms with the learned potential PET-MAD and D3(BJ) (141 atoms): 2,198 s on 16 vCPUs (AMD EPYC).", "HSE06-D3(BJ) single point in our DFT code, with a search for lower electronic states (141 atoms): 384 s on 16 vCPUs (Intel Xeon 6975P-C).", "ωB97M-V single point in our DFT code, with a search for lower electronic states (141 atoms): 970 s on 16 vCPUs (Intel Xeon 6975P-C).", "search for a molecule's low forms with the learned potential OrbMol-v2, 4 runs (2 to 5 atoms): 9 to 16 s each on 8 vCPUs (AMD EPYC).", "r²SCAN+rVV10 relaxation of a molecule in our DFT code, with the learned potential OrbMol-v2 choosing the steps, 4 runs (2 to 5 atoms): 12 to 18 s each on 16 vCPUs (AMD EPYC).", "r²SCAN+rVV10 single point of a molecule in our DFT code, with a search for lower electronic states, 4 runs (2 to 5 atoms): 32 to 56 s each on 8 vCPUs (AMD EPYC).", "rev-vdW-DF2 single point of a molecule in our DFT code, with a search for lower electronic states, 4 runs (2 to 5 atoms): 18 to 25 s each on 8 vCPUs (AMD EPYC).", "RPBE single point of a molecule in our DFT code, with a search for lower electronic states, 4 runs (2 to 5 atoms): 9 to 13 s each on 8 vCPUs (AMD EPYC).", "HSE06-D3(BJ) single point of a molecule in our DFT code, with a search for lower electronic states, 2 runs (2 atoms): 19 to 23 s each on 8 vCPUs (AMD EPYC).", "ωB97M-V single point of a molecule in our DFT code, with a search for lower electronic states, 2 runs (2 atoms): 66 to 90 s each on 8 vCPUs (AMD EPYC).", "HSE06-D3(BJ) single point of a molecule in our DFT code, with a search for lower electronic states, 2 runs (5 atoms): 11 to 17 s each on one H200.", "ωB97M-V single point of a molecule in our DFT code, with a search for lower electronic states, 2 runs (5 atoms): 18 to 20 s each on one H200."]}